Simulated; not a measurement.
{"formula": "Ba8Sn4S15", "space_group": "Pca2_1", "property": "a calculation that gave no result", "of": "relaxed structure and ground state", "method": {"name": "PBE", "program": "VASP 6.6.1", "in_general": "The crystal is relaxed with density functional theory in VASP, a plane-wave PAW code, using PBE, a GGA functional, with spin. DFT starts from a learned potential's guess (PET-MAD or PET-OMat) where that lies near the starting structure, and from the starting structure too where the guess goes far. A few collinear magnetic orders are tried wherever a moment survives, and the relaxation keeps the starting symmetry unless such an order lowers it. All this is at 0 K, for perfectly ordered crystals, without zero-point energy, spin–orbit coupling, a Hubbard U or long-range dispersion forces. VASP gives the energies, forces and stresses, and our own optimiser moves the atoms and the cell, with the stress corrected for the finite cutoff."}, "notes": ["Its times may leave out other runs that it had begun."], "structure": {"relaxed_in": null, "starting_structure": "a measured one from the Crystallography Open Database", "before_relaxation": {"space_group": "Pca2_1", "cell": {"a": 28.715, "b": 8.508, "c": 25.367}, "sites": [["Ba", "4a", 0.0126, 0.155, 0], ["Ba", "4a", 0.0182, 0.5545, 0.1428], ["Ba", "4a", 0.0201, 0.0617, 0.3128], ["Ba", "4a", 0.0239, 0.3533, 0.4631], ["Ba", "4a", 0.1069, 0.7438, 0.3759], ["Ba", "4a", 0.1172, 0.7947, 0.7213], ["Ba", "4a", 0.1237, 0.4208, 0.9069], ["Ba", "4a", 0.1281, 0.292, 0.7212], ["Ba", "4a", 0.1313, 0.9082, 0.1941], ["Ba", "4a", 0.1314, 0.9448, 0.5412], ["Ba", "4a", 0.1374, 0.394, 0.2546], ["Ba", "4a", 0.1377, 0.7536, 0.0368], ["Ba", "4a", 0.2237, 0.5648, 0.4554], ["Ba", "4a", 0.225, 0.084, 0.9904], ["Ba", "4a", 0.242, 0.4481, 0.1246], ["Ba", "4a", 0.248, 0.9487, 0.3218], ["Sn", "4a", 0.0038, 0.0591, 0.1528], ["Sn", "4a", 0.0069, 0.5638, 0.306], ["Sn", "4a", 0.1179, 0.3267, 0.0725], ["Sn", "4a", 0.122, 0.9118, 0.8902], ["Sn", "4a", 0.1266, 0.4293, 0.5622], ["Sn", "4a", 0.1437, 0.1656, 0.403], ["Sn", "4a", 0.2374, 0.4333, 0.8101], ["Sn", "4a", 0.2435, 0.9207, 0.6379], ["S", "4a", 0.019, 0.2703, 0.8754], ["S", "4a", 0.0418, 0.0651, 0.7185], ["S", "4a", 0.0433, 0.7652, 0.6038], ["S", "4a", 0.0449, 0.5318, 0.7425], ["S", "4a", 0.049, 0.8962, 0.0959], ["S", "4a", 0.0572, 0.7427, 0.8804], ["S", "4a", 0.0585, 0.493, 0.0175], ["S", "4a", 0.0601, 0.207, 0.201], ["S", "4a", 0.0618, 0.3917, 0.348], ["S", "4a", 0.0639, 0.257, 0.5784], ["S", "4a", 0.0655, 0.0273, 0.4373], ["S", "4a", 0.0646, 0.71, 0.2578], ["S", "4a", 0.1063, 0.6027, 0.4906], ["S", "4a", 0.114, 0.0793, 0.9661], ["S", "4a", 0.1334, 0.5503, 0.1401], ["S", "4a", 0.1372, 0.0476, 0.3097], ["S", "4a", 0.143, 0.0451, 0.8121], ["S", "4a", 0.154, 0.5554, 0.6393], ["S", "4a", 0.1642, 0.5537, 0.7987], ["S", "4a", 0.1698, 0.037, 0.6505], ["S", "4a", 0.1839, 0.4257, 0.015], ["S", "4a", 0.1883, 0.7699, 0.9224], ["S", "4a", 0.1893, 0.9266, 0.4327], ["S", "4a", 0.1919, 0.2851, 0.5299], ["S", "4a", 0.1932, 0.0919, 0.1142], ["S", "4a", 0.199, 0.6047, 0.3312], ["S", "4a", 0.2326, 0.2789, 0.8884], ["S", "4a", 0.235, 0.7611, 0.2101], ["S", "4a", 0.2425, 0.7746, 0.5566], ["S", "4a", 0.2443, 0.267, 0.2382]]}}, "notes_on_the_results": {"notes": ["It was stopped before it finished."]}, "run_times": {"this_calculation": ["The learned potential PET-MAD, first guess at the structure, which DFT may not use (216 atoms): 28 s on 4 vCPUs (Intel Xeon).", "VASP, PBE single point (216 atoms, 3 k-points, spin-polarised, light settings): 4.4 h on 32 vCPUs (AMD EPYC).", "The learned potential PET-OMat, finite-difference Hessian to precondition DFT's relaxation (216 atoms): 1.8 min on 4 vCPUs (Intel Xeon).", "VASP, PBE relaxation, unfinished (216 atoms, 3 k-points): 10 h on 32 vCPUs (AMD EPYC).", "Together these used 461 vCPU-hours."]}}